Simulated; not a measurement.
{"series": "A molecule breaks one of a surface atom's bonds (the etchant: HF; the proton's relay: none; the surface: β-Si₃N₄(0001) with 6.0 NH₂ and 6.0 NH per nm²; the site: 1; the bond: to *NH (a back bond); the atom's bonds to the solid: 3)", "what_changes": "the atom's end groups", "about": "These values are gathered from the members' own records, and the series may have further members that aren't given here. A pair of members is compared in the methods that have both. The methods disagree on it if two put it in opposite orders, each by more than any stated margin, and it's otherwise too close to tell if one is within that margin. Signs are counted likewise. A percentage is null where the mean size is within the margin. Agreement between methods doesn't show that they're right.", "quantities": [{"quantity": "the adsorption energy, in eV", "methods_and_checks": ["Plane-wave PAW DFT on slabs in the DFT code, with no zero-point terms. A learned potential proposed the structures, r²SCAN+rVV10 converged them, and any other method is a single point on those. Where 17 saddles from the same search were set against experiments, mostly for small molecules on silicon and metals, r²SCAN+rVV10's energy from the gas was off by 0.38 eV on average (70% of their mean size), and too low in 16. Against seven measured activation energies of eliminations from silanes, halodisilanes and germanes in the gas, r²SCAN+rVV10 with zero-point terms was off by 0.18 eV on average (8%), and missed our mark on the changes between like reactions (0.28 eV off, or about 100% of their mean size). On those molecules ωB97M-V (7%) and CCSD(T) (5%) met our marks. The highest step of one atom's removal didn't predict the measured activation energies of eight whole etches of Si and SiO₂, and missed our mark. Three of those, all by halogens or their atoms, had a stage for which no path to a stable product was found, and the other five were off by 0.8 eV on average (about 80%). RPBE has no dispersion term, so can put a state that dispersion binds, as it does a large adsorbed molecule, far too high. The methods' agreement is therefore also counted without it. A value “on a cluster” is a hybrid's on the slab, corrected to the named method on a cluster that is cut from it, and so isn't independent of that hybrid's."], "members": [{"member": "(NH₂)", "note": "Its own record lists a doubt. The bond may stay as a dative one, so this is an addition across it.", "r²SCAN+rVV10": -0.8, "CCSD(T) on a cluster": -0.63, "HSE06-D3(BJ)": -0.72, "rev-vdW-DF2": -0.73, "RPBE": -0.5, "ωB97M-V": -0.67}, {"member": "F", "note": "Its own record lists a doubt. The bond may stay as a dative one, so this is an addition across it.", "r²SCAN+rVV10": -0.82, "CCSD(T) on a cluster": -0.64, "HSE06-D3(BJ)": -0.71, "rev-vdW-DF2": -0.74, "RPBE": -0.4, "ωB97M-V": -0.66}], "agreement": {"margin": 0.03, "all methods but CCSD(T) on a cluster and RPBE": {"on_each_member's_sign": {"agree": 2, "disagree": 0}, "on_each_pair's_order": {"agree": 0, "disagree": 0, "too_close_to_tell": 1}}, "all methods": {"on_each_member's_sign": {"agree": 2, "disagree": 0}, "on_each_pair's_order": {"agree": 0, "disagree": 0, "too_close_to_tell": 1}}, "HSE06-D3(BJ) against r²SCAN+rVV10": {"on_each_member's_sign": {"agree": 2, "disagree": 0}, "on_each_pair's_order": {"agree": 0, "disagree": 0, "too_close_to_tell": 1}, "mean_difference": 0.095, "mean_absolute_difference_as_percent_of_the_mean_size": 11.7, "mean_absolute_difference_in_changes_between_members_as_percent_of_their_mean_size": null}, "rev-vdW-DF2 against r²SCAN+rVV10": {"on_each_member's_sign": {"agree": 2, "disagree": 0}, "on_each_pair's_order": {"agree": 0, "disagree": 0, "too_close_to_tell": 1}, "mean_difference": 0.075, "mean_absolute_difference_as_percent_of_the_mean_size": 9.3, "mean_absolute_difference_in_changes_between_members_as_percent_of_their_mean_size": null}, "ωB97M-V against r²SCAN+rVV10": {"on_each_member's_sign": {"agree": 2, "disagree": 0}, "on_each_pair's_order": {"agree": 0, "disagree": 0, "too_close_to_tell": 1}, "mean_difference": 0.145, "mean_absolute_difference_as_percent_of_the_mean_size": 17.9, "mean_absolute_difference_in_changes_between_members_as_percent_of_their_mean_size": null}, "CCSD(T) on a cluster against r²SCAN+rVV10": {"on_each_member's_sign": {"agree": 2, "disagree": 0}, "on_each_pair's_order": {"agree": 0, "disagree": 0, "too_close_to_tell": 1}, "mean_difference": 0.175, "mean_absolute_difference_as_percent_of_the_mean_size": 21.6, "mean_absolute_difference_in_changes_between_members_as_percent_of_their_mean_size": null}, "RPBE against r²SCAN+rVV10": {"on_each_member's_sign": {"agree": 2, "disagree": 0}, "on_each_pair's_order": {"agree": 0, "disagree": 0, "too_close_to_tell": 1}, "mean_difference": 0.36, "mean_absolute_difference_as_percent_of_the_mean_size": 44.4, "mean_absolute_difference_in_changes_between_members_as_percent_of_their_mean_size": null}}}, {"quantity": "the reaction energy, in eV", "methods_and_checks": ["Plane-wave PAW DFT on slabs in the DFT code, with no zero-point terms. A learned potential proposed the structures, r²SCAN+rVV10 converged them, and any other method is a single point on those. Where 17 saddles from the same search were set against experiments, mostly for small molecules on silicon and metals, r²SCAN+rVV10's energy from the gas was off by 0.38 eV on average (70% of their mean size), and too low in 16. Against seven measured activation energies of eliminations from silanes, halodisilanes and germanes in the gas, r²SCAN+rVV10 with zero-point terms was off by 0.18 eV on average (8%), and missed our mark on the changes between like reactions (0.28 eV off, or about 100% of their mean size). On those molecules ωB97M-V (7%) and CCSD(T) (5%) met our marks. The highest step of one atom's removal didn't predict the measured activation energies of eight whole etches of Si and SiO₂, and missed our mark. Three of those, all by halogens or their atoms, had a stage for which no path to a stable product was found, and the other five were off by 0.8 eV on average (about 80%). RPBE has no dispersion term, so can put a state that dispersion binds, as it does a large adsorbed molecule, far too high. The methods' agreement is therefore also counted without it. A value “on a cluster” is a hybrid's on the slab, corrected to the named method on a cluster that is cut from it, and so isn't independent of that hybrid's."], "members": [{"member": "(NH₂)", "note": "Its own record lists a doubt. The bond may stay as a dative one, so this is an addition across it.", "r²SCAN+rVV10": 0.2, "CCSD(T) on a cluster": 0.38, "HSE06-D3(BJ)": 0.38, "rev-vdW-DF2": 0.3, "RPBE": 0.87, "ωB97M-V": 0.33}, {"member": "F", "note": "Its own record lists a doubt. The bond may stay as a dative one, so this is an addition across it. It's to the lowest product found. The path's own is +0.11 eV in r²SCAN+rVV10.", "r²SCAN+rVV10": 0.05, "CCSD(T) on a cluster": 0.27, "HSE06-D3(BJ)": 0.2, "rev-vdW-DF2": 0.16, "RPBE": 0.65, "ωB97M-V": 0.21}], "agreement": {"margin": 0.03, "all methods but CCSD(T) on a cluster and RPBE": {"on_each_member's_sign": {"agree": 2, "disagree": 0}, "on_each_pair's_order": {"agree": 1, "disagree": 0}}, "all methods": {"on_each_member's_sign": {"agree": 2, "disagree": 0}, "on_each_pair's_order": {"agree": 1, "disagree": 0}}, "HSE06-D3(BJ) against r²SCAN+rVV10": {"on_each_member's_sign": {"agree": 2, "disagree": 0}, "on_each_pair's_order": {"agree": 1, "disagree": 0}, "mean_difference": 0.165, "mean_absolute_difference_as_percent_of_the_mean_size": 132.0, "mean_absolute_difference_in_changes_between_members_as_percent_of_their_mean_size": 20.0}, "rev-vdW-DF2 against r²SCAN+rVV10": {"on_each_member's_sign": {"agree": 2, "disagree": 0}, "on_each_pair's_order": {"agree": 1, "disagree": 0}, "mean_difference": 0.105, "mean_absolute_difference_as_percent_of_the_mean_size": 84.0, "mean_absolute_difference_in_changes_between_members_as_percent_of_their_mean_size": 6.7}, "ωB97M-V against r²SCAN+rVV10": {"on_each_member's_sign": {"agree": 2, "disagree": 0}, "on_each_pair's_order": {"agree": 1, "disagree": 0}, "mean_difference": 0.145, "mean_absolute_difference_as_percent_of_the_mean_size": 116.0, "mean_absolute_difference_in_changes_between_members_as_percent_of_their_mean_size": 20.0}, "CCSD(T) on a cluster against r²SCAN+rVV10": {"on_each_member's_sign": {"agree": 2, "disagree": 0}, "on_each_pair's_order": {"agree": 1, "disagree": 0}, "mean_difference": 0.2, "mean_absolute_difference_as_percent_of_the_mean_size": 160.0, "mean_absolute_difference_in_changes_between_members_as_percent_of_their_mean_size": 26.7}, "RPBE against r²SCAN+rVV10": {"on_each_member's_sign": {"agree": 2, "disagree": 0}, "on_each_pair's_order": {"agree": 1, "disagree": 0}, "mean_difference": 0.635, "mean_absolute_difference_as_percent_of_the_mean_size": 508.0, "mean_absolute_difference_in_changes_between_members_as_percent_of_their_mean_size": 46.7}}}]}